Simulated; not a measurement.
{"formula": "Y3Si4", "space_group": "Cmcm", "property": "phonon spectrum", "method": {"name": "harmonic phonons by finite displacements in r²SCAN", "program": "Our DFT code for the forces and phonopy 4.13 for the interpolation, with our own scripts for the force constants and sums", "known_error": "In our tests of r²SCAN, 11 of 136 crystals with a measured structure had an imaginary mode, and in 7 crystals whose lowest mode was at 20i to 73i cm⁻¹, VASP's lay within 9 cm⁻¹ of it."}, "notes": ["The force constants are from frozen waves at 12 distinct wavevectors, on a superlattice that is at least 15 Å across.", "The electrons are smeared by 0.15 eV, which weakens any anomaly that comes from the Fermi surface.", "The zone's boundary is listed only where a wave doubles the cell.", "In a metal an imaginary mode can depend on the functional: in our test on a compound without moments, one of about 70i cm⁻¹ in r²SCAN was a real 75 in PBEsol.", "The k-points can move a metal's low modes far: in our tests a denser mesh raised one by half in one metal, and made a large imaginary one real in another.", "The dispersion's lines are in the reciprocal axes of the conventional cell, and run from Γ up to the wave that doubles the primitive cell. A point with * is interpolated, which is least sure for the lowest branches, and can make a real mode imaginary.", "A negative frequency is an imaginary one.", "Wavevectors q are in the reciprocal axes of the conventional cell. After ≡ comes the shortest equivalent one."], "caution": "Some of these results are doubtful; see the notes after them.", "structure": {"cell": {"a": 3.995, "b": 10.528, "c": 13.698}, "sites": [["Y", "4c", 0, 0.024, 0.25], ["Y", "8f", 0, 0.3184, 0.0983], ["Si", "4a", 0, 0, 0], ["Si", "4c", 0, 0.7443, 0.25], ["Si", "8f", 0, 0.3938, 0.6068]], "relaxed_in": "r²SCAN", "starting_structure": "a calculated one, made by putting other elements into a structure from the Materials Project or the Crystallography Open Database and relaxing it with the learned potential PET-OMat"}, "values": {"has_imaginary_modes": true, "most_imaginary_frequency_cm-1": -76, "most_imaginary_at": "q = (1/2, 0, 0)", "highest_frequency_cm-1": 363, "optical_frequencies_at_gamma_cm-1": [65, 84, 85, 100, 101, 115, 116, 125, 136, 144, 152, 159, 161, 162, 164, 164, 165, 190, 202, 223, 229, 239, 244, 248, 252, 252, 255, 257, 262, 264, 265, 302, 308, 312, 313, 321, 342, 344, 363], "frequencies_at_zone_boundary_cm-1": {"q = (1/2, 1/2, 0)": [-74, -62, 109, 113, 118, 126, 131, 132, 134, 140, 141, 148, 149, 151, 152, 152, 154, 157, 171, 179, 210, 222, 224, 233, 234, 235, 243, 250, 251, 251, 252, 255, 267, 269, 299, 299, 311, 312, 330, 333, 342, 352], "q = (1/2, 1/2, 1/2)": [-68, -68, 112, 112, 122, 122, 131, 131, 136, 136, 144, 144, 150, 150, 151, 151, 156, 156, 178, 178, 215, 215, 230, 230, 235, 235, 245, 245, 252, 252, 254, 254, 268, 268, 298, 298, 311, 311, 330, 330, 347, 347], "q = (0, 0, 1/2)": [38, 38, 49, 49, 69, 69, 98, 98, 120, 120, 127, 127, 154, 154, 160, 160, 162, 162, 165, 165, 196, 196, 222, 222, 245, 245, 249, 249, 255, 255, 257, 257, 267, 267, 305, 305, 313, 313, 328, 328, 357, 357], "q = (1, 0, 0) ≡ (0, 1, 0)": [74, 81, 92, 104, 107, 117, 125, 128, 134, 135, 136, 143, 148, 148, 149, 152, 167, 172, 173, 178, 188, 195, 204, 230, 236, 238, 240, 244, 248, 250, 251, 260, 262, 265, 291, 304, 306, 310, 328, 343, 344, 362], "q = (1, 0, 1/2) ≡ (0, 1, 1/2)": [78, 78, 106, 106, 110, 110, 124, 124, 127, 127, 141, 141, 148, 148, 154, 154, 165, 165, 174, 174, 192, 192, 220, 220, 236, 236, 242, 242, 250, 250, 252, 252, 265, 265, 296, 296, 309, 309, 330, 330, 356, 356]}, "dispersion_cm-1": {"(ζ, 0, 0)": {"ζ = 0": [0, 0, 0, 65, 84, 85, 100, 101, 115, 116, 125, 136, 144, 152, 159, 161, 162, 164, 164, 165, 190, 202, 223, 229, 239, 244, 248, 252, 252, 255, 257, 262, 264, 265, 302, 308, 312, 313, 321, 342, 344, 363], "ζ = 1/2": [-76, -62, 108, 115, 124, 124, 133, 133, 135, 135, 145, 148, 150, 151, 152, 152, 153, 153, 169, 180, 210, 221, 225, 233, 236, 240, 244, 247, 250, 251, 252, 255, 266, 269, 299, 299, 311, 312, 329, 332, 342, 352], "ζ = 1": [74, 81, 92, 104, 107, 117, 125, 128, 134, 135, 136, 143, 148, 148, 149, 152, 167, 172, 173, 178, 188, 195, 204, 230, 236, 238, 240, 244, 248, 250, 251, 260, 262, 265, 291, 304, 306, 310, 328, 343, 344, 362]}, "(0, ζ, 0)": {"ζ = 0": [0, 0, 0, 65, 84, 85, 100, 101, 115, 116, 125, 136, 144, 152, 159, 161, 162, 164, 164, 165, 190, 202, 223, 229, 239, 244, 248, 252, 252, 255, 257, 262, 264, 265, 302, 308, 312, 313, 321, 342, 344, 363], "ζ = 1/2": [49, 61, 85, 90, 94, 102, 110, 111, 113, 132, 139, 141, 144, 147, 151, 156, 159, 167, 168, 171, 193, 195, 212, 235, 235, 243, 246, 250, 250, 252, 253, 261, 263, 265, 296, 306, 308, 313, 326, 342, 344, 363], "ζ = 1": [74, 81, 92, 104, 107, 117, 125, 128, 134, 135, 136, 143, 148, 148, 149, 152, 167, 172, 173, 178, 188, 195, 204, 230, 236, 238, 240, 244, 248, 250, 251, 260, 262, 265, 291, 304, 306, 310, 328, 343, 344, 362]}, "(0, 0, ζ)": {"ζ = 0": [0, 0, 0, 65, 84, 85, 100, 101, 115, 116, 125, 136, 144, 152, 159, 161, 162, 164, 164, 165, 190, 202, 223, 229, 239, 244, 248, 252, 252, 255, 257, 262, 264, 265, 302, 308, 312, 313, 321, 342, 344, 363], "ζ = 1/4*": [20, 25, 33, 58, 70, 90, 92, 109, 112, 117, 122, 138, 145, 156, 158, 161, 162, 163, 165, 165, 192, 200, 222, 226, 243, 244, 246, 253, 253, 254, 257, 260, 266, 266, 303, 307, 312, 313, 323, 336, 351, 362], "ζ = 1/2": [38, 38, 49, 49, 69, 69, 98, 98, 120, 120, 127, 127, 154, 154, 160, 160, 162, 162, 165, 165, 196, 196, 222, 222, 245, 245, 249, 249, 255, 255, 257, 257, 267, 267, 305, 305, 313, 313, 328, 328, 357, 357]}}, "density_of_states": {"bin_width_cm-1": 20, "percent_of_modes": [0, 0, 1, 2, 3, 6, 10, 14, 8, 1, 5, 7, 15, 5, 3, 7, 5, 5, 0], "percent_imaginary": 2.3}, "mean_frequency_cm-1": null, "zero_point_energy_meV_per_atom": null, "vibrational_entropy_J_per_K_mol_atoms": null, "isochoric_heat_capacity_J_per_K_mol_atoms": null}, "ground_state": {"method": "r²SCAN", "program": "our DFT code", "energy_above_hull_meV_per_atom": 43, "magnetic_order": "none"}, "notes_on_the_results": {"notes": ["The imaginary modes weren't calculated again with more k-points, although too few can make one where the bands are steep.", "There are imaginary modes at 5 of the 12 wavevectors that were calculated. The lowest calculated mode is 76i cm⁻¹ at q = (1/2, 0, 0). It has 99% of its kinetic energy on Si. Si moves furthest. So the crystal, as calculated, would distort at 0 K, unless zero-point motion prevents it. Heat can make such a structure stable, which harmonic phonons can't show.", "The sums over the modes don't count as values, since they need every mode to be real. With every imaginary mode, which is 2.3% of all, taken as a real one of the same size, the sums over the zone give a mean frequency of 203 cm⁻¹, a zero-point energy of 37.7 meV per atom, and at 298 K an entropy of 29.2 and a heat capacity of 22.8 J/(K·mol of atoms). The lowest gap in the spectrum runs from 180 to 188 cm⁻¹."]}, "run_times": {"this_property": ["Our DFT code, r²SCAN single point, 132 runs: from 24 s (14 atoms, 480 k-points) to 5.8 min (56 atoms, 120 k-points) on 16 vCPUs, summing to 4.8 h.", "phonopy, phonon spectrum and thermal properties from given force constants (14 atoms): 2 s on 4 vCPUs (AMD EPYC).", "phonopy, phonon density of states from given force constants (14 atoms): 2 s on 4 vCPUs (AMD EPYC).", "phonopy, phonon dispersion from given force constants (14 atoms): 1 s on 4 vCPUs (AMD EPYC).", "Together these used 77 vCPU-hours."]}}